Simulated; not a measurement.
{"formula": "U(PO4)(OH)", "space_group": "Cmce", "property": "electric field gradients and quadrupole couplings", "method": {"name": "r²SCAN+U (U = 1 eV on uranium)", "program": "dft", "known_error": "In our tests on 74 crystals, none a known magnet or with a U, 83 quadrupole couplings lay typically 10% from the measured ones, but small ones can be far off, and in four salts with nearly degenerate d orbitals Fe's Mössbauer splittings were mostly 1.6 to 3 times too large."}, "notes": ["The gradients are for atoms at rest. Vzz is the tensor's principal value of largest size. A coupling is the size of eQVzz/h, for the isotope's tabulated quadrupole moment Q (Stone, IAEA, INDC(NDS)-0833, 2021). A site's number counts its element's sites in the structure's order.", "Spin–orbit coupling is left out, which can move the gradients at and beside U. In our tests it moved some heavy elements' by next to nothing, and Bi's in Bi₂Se₃ by over half.", "The gradients are those of the magnetic state, whose order, uneven filling of the orbitals or slight distortion can give a site a gradient or an asymmetry that the structure's symmetry forbids. Where it makes a site's atoms differ, the largest is given. An NQR line leaves out the hyperfine field of that order, which would split it.", "Our tests had no ²H. Where water or a CH₃, NH₃ or NH₄ group turns, a measured coupling is an average, and can be far smaller.", "The remaining notes are on the crystal's structure and ground state.", "The ground state's moments on uranium are the spins alone, without the orbital moments that spin–orbit coupling brings. The real moments on uranium, and their order, may be quite different, or they may vanish.", "In our tests on UO₂, CeO₂ and CeF₃, the gap in r²SCAN+U was about 1 to 3 eV too narrow (against the measured gaps in Chen and Kaltsoyannis, J. Phys. Chem. C 126, 11426, 2022; Lukens et al., Chemical Science, 2023; and Itoh et al., Journal of Luminescence, 2009).", "With spin–orbit coupling a gap in r²SCAN+U is usually too narrow, so it needn't be nearer the real one than the gap without.", "r²SCAN+U can choose the wrong magnetic order, or give one to a crystal that really has none."], "caution": "Some of these results are doubtful; see the notes after them.", "values": {"sites": {"U": {"Vzz_1e21_V_per_m2": null}, "H": {"Vzz_1e21_V_per_m2": 4.21, "asymmetry": 0.04, "isotope": "2H", "quadrupole_coupling_size_MHz": 0.291, "highest_NQR_line_MHz": 0.221}, "P": {"Vzz_1e21_V_per_m2": -2.34, "asymmetry": 0.91}, "O1": {"Vzz_1e21_V_per_m2": 11.6, "asymmetry": 0.28, "Vzz_axis": "towards a neighbouring H", "isotope": "17O", "quadrupole_coupling_size_MHz": 7.19, "highest_NQR_line_MHz": 2.13}, "O2": {"Vzz_1e21_V_per_m2": 8.8, "asymmetry": 0.1, "Vzz_axis": "along b (towards a neighbouring P)", "isotope": "17O", "quadrupole_coupling_size_MHz": 5.45, "highest_NQR_line_MHz": 1.63}, "O3": {"Vzz_1e21_V_per_m2": 9.0, "asymmetry": 0.14, "Vzz_axis": "towards a neighbouring P", "isotope": "17O", "quadrupole_coupling_size_MHz": 5.57, "highest_NQR_line_MHz": 1.66}, "O4": {"Vzz_1e21_V_per_m2": 8.73, "asymmetry": 0.4, "Vzz_axis": "towards a neighbouring P", "isotope": "17O", "quadrupole_coupling_size_MHz": 5.41, "highest_NQR_line_MHz": 1.58}}}, "structure": {"cell": {"a": 7.013, "b": 9.208, "c": 12.359}, "sites": [["U", "8f", 0, 0.1904, 0.0679], ["H", "8f", 0, 0.1007, 0.8366], ["P", "8f", 0, 0.0923, 0.3623], ["O", "8f", 0, 0.0621, 0.9094], ["O", "8f", 0, 0.0718, 0.6405], ["O", "8f", 0, 0.1571, 0.2489], ["O", "16g", 0.1723, 0.1551, 0.427]], "relaxed_in": "r²SCAN+U (U = 1 eV on uranium)", "starting_structure": "a measured one from the Crystallography Open Database"}, "ground_state": {"method": "r²SCAN+U", "program": "dft", "energy_above_hull_meV_per_atom": 0, "magnetic_order": "antiferromagnetic"}, "notes_on_the_results": {"notes": ["In 10²¹ V/m², Vzz comes out as +20.9 (asymmetry 0.50) at U. That isn't given as a value, since the f shell may be partly filled, and this calculation can't be relied on for which of its orbitals are filled.", "By Löwdin's projections, O1's p orbital along the axis of Vzz holds 1.48 electrons, and the two across it 1.75 each on average; O2's p orbital along the axis of Vzz holds 1.54 electrons, and the two across it 1.76 each on average; O3's p orbital along the axis of Vzz holds 1.53 electrons, and the two across it 1.76 each on average. These counts move charge from anions to cations, so they compare only between sites with like neighbours, and to about 0.03 electron. In our tests such counts followed large changes of a gradient, but not always those of about 10%.", "Where the asymmetry is near 1, Vzz's sign and axis say little.", "The remaining notes are on the crystal's structure and ground state.", "The electrons with a U may settle in several states, and this is the lowest that a search found in this cell.", "The ground state's band edges weren't searched for again with spin–orbit coupling, so its gap with that may be too wide."]}, "run_times": {"this_property": ["r²SCAN+U single point with electric field gradients (64 atoms, 48 k-points, spin-polarised): 89 s on 16 vCPUs (Intel Xeon).", "r²SCAN+U single point (64 atoms, 48 k-points, spin-polarised): 91 s on 16 vCPUs (Intel Xeon).", "Together these used 48 vCPU-minutes."]}}